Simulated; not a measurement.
{"formula": "Ca2Pt3Ga4Ge", "space_group": "P-4m2", "property": "relaxed structure and formation energy", "method": {"name": "r²SCAN", "program": "our DFT code", "known_error": "On alloys and other crystals with few anions or none in our tests, it missed measured formation enthalpies by 0.05 eV per atom and volumes by 1.5% on average. Its competing phases and elements may have used any of our builds. Put on one zero, their energies agreed within 0.13 meV per atom in nine of ten, but about one magnetic run in fifty ended in another state."}, "notes": ["A learned potential took the relaxation's first steps, and DFT finished it. No distortion of lower symmetry was looked for, except any that an order of spins or orbitals brings, so the crystal may be unstable against one.", "The values with spin–orbit coupling rest on a further run, with no atom moved. All the others leave it out. In our tests on six compounds, our DFT code and VASP differed by 0.01 eV per atom on average in the coupling's effect on the formation energy.", "The hull is built from a list of measured and predicted phases of these elements, in the same method. Most of those were relaxed by a learned potential and then loosely by DFT, which in a few left the potential's cell as it was.", "In our tests the cohesive energies of 22 transition metals missed by 0.4 eV per atom on average, and a compound carries its elements' errors in proportion.", "The states at the Fermi level are averaged over about 0.1 eV.", "A label such as Pt1 counts that element's sites, in the structure's order.", "The formation energy is relative to fcc Ca, fcc Pt, α-Ga and diamond Ge.", "Our list of phases has no other structure of this formula, so none was compared."], "structure": {"cell": {"a": 4.213, "c": 10.695}, "sites": [["Ca", "2g", 0, 0.5, 0.2504], ["Pt", "1a", 0, 0, 0], ["Pt", "2g", 0, 0.5, 0.6307], ["Ga", "1c", 0.5, 0.5, 0.5], ["Ga", "1d", 0, 0, 0.5], ["Ga", "2g", 0, 0.5, 0.8612], ["Ge", "1b", 0.5, 0.5, 0]], "relaxed_in": "r²SCAN", "before_relaxation": {"source": "a calculated one from the Alexandria database", "space_group": "P-4m2", "cell": {"a": 4.265, "c": 10.743}, "sites": [["Ca", "2g", 0, 0.5, 0.2506], ["Pt", "1a", 0, 0, 0], ["Pt", "2g", 0, 0.5, 0.6308], ["Ga", "1c", 0.5, 0.5, 0.5], ["Ga", "1d", 0, 0, 0.5], ["Ga", "2g", 0, 0.5, 0.8612], ["Ge", "1b", 0.5, 0.5, 0]]}}, "values": {"formation_energy_eV_per_atom": -0.802, "energy_above_hull_meV_per_atom": 50, "cohesive_energy_eV_per_atom": 4.45, "band_gap_eV": 0.0, "states_at_fermi_level_per_eV_per_atom": 0.43, "unenhanced_sommerfeld_coefficient_mJ_per_K2_per_mol_of_atoms": 1.02, "density_g_per_cm3": 8.89, "volume_Å3_per_atom": 18.99, "magnetic_order": "none", "formation_energy_with_spin_orbit_eV_per_atom": -0.784, "band_gap_with_spin_orbit_eV": 0.0, "states_at_fermi_level_with_spin_orbit_per_eV_per_atom": 0.43, "dimensions_of_bonding": 3, "is_polar": false, "nearest_neighbours_Å": {"Pt–Ga": 2.46, "Ga–Ge": 2.58, "Ca–Ga": 3.21}, "neighbours": {"Ca": "8 Ga (4 at 3.21 and 4 at 3.40 Å), 6 Pt (4 at 3.24 and 2 at 3.41 Å) and 2 Ge at 3.41 Å", "Pt1": "4 Ga at 2.58 Å, 4 Ge at 2.98 Å and 4 Ca at 3.41 Å [distorted cuboctahedron]", "Pt2": "5 Ga (1 at 2.46 and 4 at 2.53 Å) and 4 Ca at 3.24 Å", "Ga1 and Ga2": "4 Pt at 2.53 Å, 4 Ga at 2.98 Å and 4 Ca at 3.40 Å [distorted cuboctahedron]", "Ga3": "3 Pt (1 at 2.46 and 2 at 2.58 Å), 2 Ge at 2.58 Å and 4 Ca at 3.21 Å", "Ge": "4 Ga at 2.58 Å, 4 Pt at 2.98 Å and 4 Ca at 3.41 Å [distorted cuboctahedron]"}, "lowest_mixture_of_other_formulas": [{"formula": "Ca2Pt3Ga5", "space_group": "Ibam", "share_of_atoms": 0.625, "formation_energy_eV_per_atom": -0.875, "structure_is_by_analogy": true}, {"formula": "CaPtGe2", "space_group": "Immm", "share_of_atoms": 0.2, "formation_energy_eV_per_atom": -0.787, "structure_is_from": "the Materials Project"}, {"formula": "CaPt3Ga5", "space_group": "Pnma", "share_of_atoms": 0.113, "formation_energy_eV_per_atom": -0.785, "structure_is_by_analogy": true}, {"formula": "CaPt2Ga2", "space_group": "P4/nmm", "share_of_atoms": 0.062, "formation_energy_eV_per_atom": -0.955, "structure_is_from": "OQMD"}], "energy_above_that_mixture_meV_per_atom": 50}, "notes_on_the_results": {"notes": ["No lower state came from starting with parallel or opposed spins."]}, "run_times": {"relaxation_and_ground_state": ["The learned potential PET-MAD, first guess at the structure, which DFT may not use (10 atoms): 11 s on 4 vCPUs (Intel Xeon).", "Our DFT code, r²SCAN single point, 9 runs (10 atoms): from 11 s (50 k-points, spin-polarised) to 30 s (196 k-points, spin-polarised, light settings) on 4 vCPUs (AMD EPYC), summing to 2.8 min.", "Our DFT code, r²SCAN single point, 3 runs (20 atoms, spin-polarised, light settings): from 9 s (98 k-points) to 26 s (108 k-points) on 16 vCPUs (AMD EPYC), summing to 50 s.", "Our DFT code, r²SCAN relaxation (10 atoms, 196 k-points, 6 steps): 22 s on 4 vCPUs (AMD EPYC).", "Our DFT code, r²SCAN relaxation (10 atoms, 432 k-points, 4 steps): 14 s on 16 vCPUs (AMD EPYC).", "Our DFT code, r²SCAN single point with band energies (10 atoms, 256 k-points, bands at 115 k-points): 14 s on 16 vCPUs (AMD EPYC).", "Our DFT code, r²SCAN single point with density of states (10 atoms, 147 k-points, 1,176-point k-mesh for the density of states): 30 s on 4 vCPUs (AMD EPYC).", "Our DFT code, r²SCAN+SOC single point with density of states (10 atoms, 147 k-points, 1,176-point k-mesh for the density of states): 44 s on 16 vCPUs (AMD EPYC).", "Together these used 48 vCPU-minutes."]}}